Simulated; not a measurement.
{"material": "SnSe on PbI₂", "family": "stacked monolayers of unlike semiconductors", "design": {"first": "PbI2", "second": "SnSe"}, "what": "The band offsets of one monolayer on another. The barrier for an electron is the second sheet's conduction edge less the first's, and for a hole the first's valence edge less the second's. Where a sheet's two faces are of different elements, the one named last faces the other sheet. A polar sheet's free structure may be given either way up. No sheet's stability was tested. Structures are Cartesian, in Å.", "method": "The programs are VASP 6.6.1 (our patched build r9) and our DFT code, both without spin polarisation. Each free sheet is relaxed in r²SCAN+rVV10 in VASP, within its structure type, after a rough relaxation in PBEsol. Its band edges against the vacuum are from HSE06 in VASP, plus a shift by spin–orbit coupling. Its r²SCAN edges, which are given for comparison, are also VASP's, without the coupling. For PbI₂, the spin–orbit shift is the difference between HSE06's bands with and without the coupling, in our DFT code. That sheet's bands are then interpolated onto a finer k-mesh, with the help of r²SCAN's bands with the coupling, also from our DFT code. For SnSe, the spin–orbit shift is from r²SCAN in VASP. A slightly strained common cell gives the spacing, the binding and the dipole that joining makes, which is added to the offsets. The stack is relaxed in r²SCAN+rVV10 in VASP, with no dipole correction. Its binding and dipole are from single points in r²SCAN+rVV10 in our DFT code, with a dipole correction and without spin–orbit coupling. The common cell stands for a twisted or incommensurate stack, on which the spacing and binding depend. The sheets' mixing of states and screening of each other are left out, as are excitons, and an alloy is one ordered cell. The check against measurements used only VASP, with spin–orbit shifts from r²SCAN, so the steps in our DFT code are untested against measurement.", "check_against_measurements": {"summary": "No barrier for electrons was scored against a measurement in this family. Five between dichalcogenides of Mo, W or Pt were missed by 0.07 eV on average (Baranowski 2017, Li 2021, Catanzaro 2023, Zhao 2024, Zhang 2025). The one that was found for another sheet, from MoS₂ into BN, is converted from two measurements for holes that disagree (Xing 2020, Huberich 2026), and the calculation is 1.3 eV under their mean. The barrier for holes failed its check, mostly through doubtful measurements that it missed by up to 2.8 eV, as from WSe₂ into SnS₂ (Zribi 2019). It was 0.4 to 0.5 eV too small into BN from three dichalcogenides (Ulstrup 2019, Sushko 2020, Magorrian 2022), and 0.4 too large from MoSe₂ into PbI₂ (Xiao 2020). From WS₂ into GaS it is 0.97 eV, against 0.58 for stoichiometric GaS and 0.92 for a sulphur-poor film (Lu 2021). The least change below is a guess from those misses. No binding energy was checked.", "properties": {"barrier for electrons": {"bar": "unchecked", "least_change_taken_as_resolved": "0.6 eV"}}, "failed": {"barrier for holes": "an error in a change of 1.12 eV, against a bar of 0.35 and 1.07 for predicting no change, mostly through three doubtful measurements among nine"}}, "first": {"name": "PbI2", "formula": "PbI2", "structure_type": "octahedra, like CdI₂", "edges_against_the_facing_vacuum_eV": {"r2SCAN": {"valence": -6.648, "conduction": -3.652}, "HSE06": {"valence": -6.923, "conduction": -3.611}, "HSE06_with_spin_orbit_shift": {"valence": -6.747, "conduction": -4.297}}, "edges_in_this_cell's_zone": ["0.29 Å⁻¹ from Γ", "Γ"], "gap_eV": 2.45, "least_direct_gap_eV": 2.702, "vacuum_rise_from_far_to_facing_side_eV": 0.0, "before_relaxing": {"symbols": ["I", "Pb", "I"], "cell": [[4.4902, 0.0, 0.0], [-2.2451, 3.888627, 0.0], [0.0, 0.0, 17.543427]], "positions": [[0.0, 2.592418, 7.0], [0.0, 0.0, 8.771713], [2.2451, 1.296209, 10.543427]]}, "relaxed": {"symbols": ["I", "Pb", "I"], "cell": [[4.564774, 0.0, 0.0], [-2.282387, 3.95321, 0.0], [0.0, 0.0, 17.767776]], "positions": [[-0.0, 2.635473, 7.0], [-0.0, 0.0, 8.883888], [2.282387, 1.317737, 10.767776]]}}, "second": {"name": "SnSe", "formula": "SnSe", "structure_type": "puckered, like black phosphorus", "edges_against_the_facing_vacuum_eV": {"r2SCAN": {"valence": -4.606, "conduction": -3.235}, "HSE06": {"valence": -4.74, "conduction": -3.15}, "HSE06_with_spin_orbit_shift": {"valence": -4.735, "conduction": -3.224}}, "edges_in_this_cell's_zone": ["0.56 Å⁻¹ from Γ", "0.63 Å⁻¹ from Γ"], "gap_eV": 1.51, "least_direct_gap_eV": 1.711, "vacuum_rise_from_far_to_facing_side_eV": -0.0, "before_relaxing": {"symbols": ["Sn", "Se", "Sn", "Se"], "cell": [[4.2735, 0.0, 0.0], [0.0, 4.7138, 0.0], [0.0, 0.0, 16.7454]], "positions": [[0.0, 0.188552, 9.7454], [2.13675, 2.168348, 9.7454], [2.13675, 2.545452, 7.0], [0.0, -0.188552, 7.0]]}, "relaxed": {"symbols": ["Sn", "Se", "Sn", "Se"], "cell": [[4.174051, 0.0, 0.0], [0.0, 4.486078, 0.0], [0.0, 0.0, 16.911539]], "positions": [[0.0, 0.180593, 9.911539], [2.087026, 2.062446, 9.670984], [2.087026, 2.423632, 7.0], [0.0, 4.305485, 7.240555]]}}, "alignment": "type II, with electrons in PbI₂ and holes in SnSe, 0.36 eV apart", "barriers_from_first_into_second_eV": {"electron": 1.15, "hole": -2.09}, "stack": {"principal_strains": [[0.0159, 0.0029], [-0.0029, -0.0152]], "spacing_A": 3.558, "rigid_binding_meV_per_A2": 13.1, "rise_of_second_sheet_by_the_dipole_eV": 0.077, "before_relaxing": {"symbols": ["I", "Pb", "I", "I", "Pb", "I", "I", "Pb", "I", "I", "Pb", "I", "I", "Pb", "I", "I", "Pb", "I", "I", "Pb", "I", "I", "Pb", "I", "I", "Pb", "I", "I", "Pb", "I", "I", "Pb", "I", "I", "Pb", "I", "Sn", "Se", "Sn", "Se", "Sn", "Se", "Sn", "Se", "Sn", "Se", "Sn", "Se", "Sn", "Se", "Sn", "Se", "Sn", "Se", "Sn", "Se", "Sn", "Se", "Sn", "Se", "Sn", "Se", "Sn", "Se", "Sn", "Se", "Sn", "Se", "Sn", "Se", "Sn", "Se", "Sn", "Se", "Sn", "Se", "Sn", "Se", "Sn", "Se", "Sn", "Se", "Sn", "Se"], "cell": [[13.893905, 0.0, 0.0], [-4.757564, 15.880451, 0.0], [0.0, 0.0, 24.693315]], "positions": [[6.8733, 9.263597, 7.0], [6.852256, 11.910338, 8.883888], [4.547127, 10.586967, 10.767776], [9.220516, 5.293484, 7.0], [9.199473, 7.940226, 8.883888], [6.894343, 6.616854, 10.767776], [11.567733, 1.323371, 7.0], [11.546689, 3.970113, 8.883888], [9.24156, 2.646742, 10.767776], [2.241998, 9.263597, 7.0], [2.220954, 11.910338, 8.883888], [-0.084175, 10.586967, 10.767776], [4.589214, 5.293484, 7.0], [4.568171, 7.940226, 8.883888], [2.263042, 6.616854, 10.767776], [6.936431, 1.323371, 7.0], [6.915387, 3.970113, 8.883888], [4.610258, 2.646742, 10.767776], [4.526083, 13.23371, 7.0], [9.262604, 0.0, 8.883888], [2.19991, 14.55708, 10.767776], [-2.389304, 9.263597, 7.0], [-2.410348, 11.910338, 8.883888], [9.178429, 10.586967, 10.767776], [-0.042087, 5.293484, 7.0], [-0.063131, 7.940226, 8.883888], [11.525645, 6.616854, 10.767776], [2.305129, 1.323371, 7.0], [2.284085, 3.970113, 8.883888], [-0.021044, 2.646742, 10.767776], [-0.105219, 13.23371, 7.0], [4.631302, 0.0, 8.883888], [-2.431391, 14.55708, 10.767776], [9.157385, 13.23371, 7.0], [0.0, 0.0, 8.883888], [6.831212, 14.55708, 10.767776], [-3.087694, 12.133613, 14.781776], [-0.716537, 10.703693, 15.022331], [-0.375579, 10.810241, 17.693315], [0.806186, 13.350435, 17.45276], [1.147144, 13.456983, 14.781776], [3.518301, 12.027064, 15.022331], [3.859259, 12.133612, 17.693315], [5.041024, 14.673806, 17.45276], [5.381982, 14.780354, 14.781776], [7.753139, 13.350435, 15.022331], [8.094097, 13.456983, 17.693315], [9.275862, 15.997177, 17.45276], [-1.898303, 8.1635, 14.781776], [0.472854, 6.73358, 15.022331], [0.813812, 6.840128, 17.693315], [1.995577, 9.380323, 17.45276], [2.336535, 9.486871, 14.781776], [4.707692, 8.056951, 15.022331], [5.04865, 8.163499, 17.693315], [6.230415, 10.703693, 17.45276], [6.571373, 10.810242, 14.781776], [8.94253, 9.380322, 15.022331], [9.283488, 9.48687, 17.693315], [10.465253, 12.027064, 17.45276], [-0.708912, 4.193387, 14.781776], [1.662245, 2.763467, 15.022331], [2.003203, 2.870015, 17.693315], [3.184968, 5.41021, 17.45276], [3.525926, 5.516758, 14.781776], [5.897083, 4.086838, 15.022331], [6.238041, 4.193386, 17.693315], [7.419806, 6.733581, 17.45276], [7.760764, 6.840129, 14.781776], [10.131921, 5.410209, 15.022331], [10.472879, 5.516757, 17.693315], [11.654644, 8.056952, 17.45276], [0.480479, 0.223274, 14.781776], [-1.905928, 14.673806, 15.022331], [-1.56497, 14.780354, 17.693315], [4.374359, 1.440097, 17.45276], [4.715317, 1.546645, 14.781776], [2.32891, 15.997177, 15.022331], [7.427432, 0.223274, 17.693315], [8.609197, 2.763468, 17.45276], [8.950155, 2.870016, 14.781776], [11.321312, 1.440096, 15.022331], [11.66227, 1.546645, 17.693315], [12.844035, 4.086839, 17.45276]]}, "relaxed": {"symbols": ["I", "Pb", "I", "I", "Pb", "I", "I", "Pb", "I", "I", "Pb", "I", "I", "Pb", "I", "I", "Pb", "I", "I", "Pb", "I", "I", "Pb", "I", "I", "Pb", "I", "I", "Pb", "I", "I", "Pb", "I", "I", "Pb", "I", "Sn", "Se", "Sn", "Se", "Sn", "Se", "Sn", "Se", "Sn", "Se", "Sn", "Se", "Sn", "Se", "Sn", "Se", "Sn", "Se", "Sn", "Se", "Sn", "Se", "Sn", "Se", "Sn", "Se", "Sn", "Se", "Sn", "Se", "Sn", "Se", "Sn", "Se", "Sn", "Se", "Sn", "Se", "Sn", "Se", "Sn", "Se", "Sn", "Se", "Sn", "Se", "Sn", "Se"], "cell": [[13.893905, 0.0, 0.0], [-4.757564, 15.880451, 0.0], [0.0, 0.0, 24.239269]], "positions": [[6.883109, 9.257136, 7.008223], [6.854281, 11.908296, 8.874413], [4.52615, 10.591291, 10.750637], [9.230444, 5.288831, 7.002805], [9.202284, 7.945887, 8.865722], [6.861886, 6.621735, 10.712527], [11.579719, 1.308077, 7.0], [11.552069, 3.97214, 8.861964], [9.249427, 2.652413, 10.705413], [2.241706, 9.258758, 7.00199], [2.22152, 11.905154, 8.877911], [-0.088554, 10.596271, 10.747478], [4.592146, 5.283673, 7.001285], [4.5574, 7.946776, 8.867764], [2.245235, 6.64366, 10.743209], [6.940507, 1.308712, 7.004151], [6.904897, 3.975364, 8.847729], [4.601904, 2.680861, 10.725158], [4.535998, 13.218989, 7.004651], [4.509569, 15.872559, 8.859308], [2.207585, 14.570345, 10.742021], [-2.38984, 9.256236, 7.006893], [-2.412878, 11.910229, 8.87551], [9.165168, 10.59695, 10.749227], [-0.030214, 5.287875, 7.001975], [-0.061262, 7.942435, 8.875035], [11.518691, 6.606616, 10.741975], [2.318929, 1.317022, 7.008825], [2.278024, 3.973896, 8.868479], [-0.027163, 2.644309, 10.743245], [-0.101934, 13.229404, 7.00885], [-0.129951, 15.875003, 8.867077], [-2.440955, 14.565283, 10.743044], [9.162533, 13.217789, 7.007382], [9.134798, 15.879542, 8.871748], [6.837324, 14.573464, 10.741313], [-3.104717, 12.146514, 14.27745], [-0.692087, 10.703876, 14.565478], [-0.39513, 10.818512, 17.237668], [0.828664, 13.342671, 16.972333], [1.116056, 13.455129, 14.284726], [3.541542, 12.021137, 14.52439], [3.837751, 12.142116, 17.210161], [5.065059, 14.666878, 16.972005], [5.350905, 14.78723, 14.285227], [7.776428, 13.343419, 14.530107], [8.070225, 13.463659, 17.212072], [0.157779, 0.10975, 16.948872], [-1.921965, 8.180142, 14.296893], [0.497141, 6.731619, 14.521713], [0.796356, 6.849853, 17.207603], [2.016295, 9.37415, 16.945886], [2.318229, 9.492906, 14.260173], [4.733101, 8.045206, 14.506072], [5.025005, 8.16851, 17.200999], [6.248871, 10.694062, 16.959704], [6.5562, 10.816845, 14.279679], [8.974025, 9.379201, 14.543161], [9.264477, 9.495773, 17.22256], [-3.408548, 12.019664, 16.955945], [-0.735927, 4.205583, 14.283362], [1.683827, 2.753546, 14.518869], [1.979934, 2.874233, 17.207392], [3.204612, 5.40238, 16.975584], [3.507639, 5.513944, 14.291103], [5.928493, 4.078275, 14.511565], [6.215844, 4.197484, 17.207703], [7.444079, 6.726915, 17.024537], [7.744553, 6.84765, 14.343844], [10.166677, 5.404814, 14.517387], [10.45276, 5.520627, 17.206407], [-2.219439, 8.045824, 16.978511], [0.455231, 0.229346, 14.265642], [-1.8816, 14.671404, 14.564172], [-1.584275, 14.78809, 17.239269], [4.3999, 1.436829, 17.0042], [4.688138, 1.539948, 14.317672], [7.114905, 0.107859, 14.528957], [7.402755, 0.224462, 17.216355], [8.63472, 2.754839, 17.041632], [8.911356, 2.874334, 14.353767], [11.346246, 1.43549, 14.505392], [11.64132, 1.553552, 17.196445], [-1.027503, 4.079478, 16.968662]]}}, "run_times": ["HSE06 bands of a free sheet in our DFT code, on 12×12 k-points (3 atoms): 80 s on 16 vCPUs (Intel Xeon).", "HSE06 bands of a free sheet with spin–orbit coupling in our DFT code, on 12×12 k-points (3 atoms): 552 s on 16 vCPUs (Intel Xeon).", "r²SCAN bands of a free sheet with spin–orbit coupling in our DFT code, on 24×24 k-points (3 atoms): 36 s on 16 vCPUs (Intel Xeon).", "single point in r²SCAN+rVV10, in our DFT code, 3 runs (36 to 84 atoms): 19 to 90 s each on 16 vCPUs (AMD EPYC, Intel Xeon)."]}